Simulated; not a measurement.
{"formula": "Ag2PdCr2O6", "space_group": "C2/m", "property": "Bader charges", "method": {"name": "r²SCAN+U (U = 1 eV on Cr), with Bader's analysis of the density", "program": "our DFT code", "known_error": "In our tests on over 100 crystals, our DFT code's and VASP's mean charges of an element differed by 0.01 e in the median, and by about 0.3 e at most, in perchlorates, where our DFT code's match a calculation with all the electrons."}, "notes": ["A Bader charge is not an oxidation state: in a salt it's usually smaller, and in an alloy it also counts how the atoms share the space.", "Our own script averages the atoms' charges, and gives any maximum of the density on a bond between two like atoms of a non-metal or metalloid to those atoms.", "The remaining notes are on the crystal's structure and ground state.", "In our tests on oxides, the gap in r²SCAN with a U missed measured ones by 0.5 eV on average, and was about as often too wide as too narrow.", "r²SCAN+U can choose the wrong magnetic order, or give one to a crystal that really has none."], "structure": {"cell": {"a": 5.185, "b": 8.944, "c": 6.387, "beta": 104.16}, "sites": [["Ag", "4g", 0, 0.1656, 0], ["Pd", "2c", 0, 0, 0.5], ["Cr", "4h", 0, 0.3384, 0.5], ["O", "4i", 0.3851, 0, 0.6625], ["O", "8j", 0.1191, 0.1685, 0.3366]], "relaxed_in": "r²SCAN+U (U = 1 eV on Cr)", "starting_structure": "a calculated one from the Alexandria database"}, "values": {"mean_charges_e": {"Ag": 0.61, "Pd": 1.44, "Cr": 1.86, "O": -1.06}, "mean_basin_volumes_Å3": {"Ag": 22.3, "Pd": 11.0, "Cr": 7.7, "O": 12.1}}, "ground_state": {"method": "r²SCAN+U", "program": "our DFT code", "energy_above_hull_meV_per_atom": 43, "magnetic_order": "antiferromagnetic"}, "run_times": {"this_property": ["Our DFT code, r²SCAN+U single point with Bader charges (11 atoms, 252 k-points, spin-polarised): 27 s on 16 vCPUs (AMD EPYC)."]}}